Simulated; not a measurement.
{"formula": "Cu2FeAl", "space_group": "P4/mmm", "property": "Bader charges", "method": {"name": "r²SCAN, with Bader's analysis of the density", "program": "our DFT code", "known_error": "In our tests on over 100 crystals, our DFT code's and VASP's mean charges of an element differed by 0.01 e in the median, and by about 0.3 e at most, in perchlorates, where our DFT code's match a calculation with all the electrons."}, "notes": ["A Bader charge is not an oxidation state: in a salt it's usually smaller, and in an alloy it also counts how the atoms share the space.", "Our own script averages the atoms' charges, and gives any maximum of the density on a bond between two like atoms of a non-metal or metalloid to those atoms.", "Electrons between the atoms, as in an electride, count as an atom's unless the density has a maximum there.", "The remaining notes are on the crystal's structure and ground state.", "r²SCAN puts the magnetic metals Cr, Fe and Co too low in energy beside many of their compounds, so one that has been made can seem unstable, most of all where that element is among its competing phases.", "r²SCAN can give a metal moments that are too large, or that the real one lacks, and can choose the wrong order."], "structure": {"cell": {"a": 3.623, "c": 3.684}, "sites": [["Cu", "2e", 0, 0.5, 0.5], ["Fe", "1a", 0, 0, 0], ["Al", "1c", 0.5, 0.5, 0]], "relaxed_in": "r²SCAN", "starting_structure": "a calculated one from the Alexandria database"}, "values": {"mean_charges_e": {"Cu": -0.62, "Fe": -0.36, "Al": 1.59}, "mean_basin_volumes_Å3": {"Cu": 13.7, "Fe": 13.8, "Al": 7.1}}, "ground_state": {"method": "r²SCAN", "program": "our DFT code", "energy_above_hull_meV_per_atom": 86, "magnetic_order": "antiferromagnetic"}, "run_times": {"this_property": ["Our DFT code, r²SCAN single point with Bader charges (8 atoms, 968 k-points, spin-polarised): 92 s on 4 vCPUs (Intel Xeon)."]}}